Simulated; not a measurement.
{"formula": "KNaNdNbO5", "space_group": "P4/nmm", "property": "electric field gradients and quadrupole couplings", "method": {"name": "r²SCAN", "program": "our DFT code", "known_error": "In our tests on 74 crystals, 83 quadrupole couplings of various elements lay typically 10% from the measured ones, and within 25% four times in five, though small ones can be far off."}, "notes": ["The gradients are for atoms at rest. Vzz is the tensor's principal value of largest size. A coupling is the size of eQVzz/h, for the isotope's tabulated quadrupole moment Q (Stone, IAEA, INDC(NDS)-0833, 2021). A site's number counts its element's sites in the structure's order.", "Any hyperfine field from the 4f moments of Nd is left out.", "The remaining notes are on the crystal's structure and ground state.", "Nd is calculated as trivalent, with its 4f electrons held in the core, so their moment and levels are left out. Its PAW file is pslibrary's, regenerated with an added f projector that was set by agreement with VASP.", "The gap in r²SCAN is usually too narrow, but the 4f levels that are left out, above all Pr's and Tb's, can really lie inside a wide gap, and make the real one narrower still."], "structure": {"origin_choice": 2, "cell": {"a": 5.736, "c": 8.247}, "sites": [["K", "2a", 0.75, 0.25, 0], ["Na", "2c", 0.25, 0.25, 0.2413], ["Nd", "2b", 0.75, 0.25, 0.5], ["Nb", "2c", 0.25, 0.25, 0.7439], ["O", "2c", 0.25, 0.25, 0.9667], ["O", "8j", 0.0199, 0.0199, 0.6725]], "relaxed_in": "r²SCAN", "starting_structure": "a calculated one from the Materials Project"}, "values": {"sites": {"K": {"Vzz_1e21_V_per_m2": 1.84, "asymmetry": 0.0, "isotope": "39K", "quadrupole_coupling_size_MHz": 2.68, "highest_NQR_line_MHz": 1.34}, "Na": {"Vzz_1e21_V_per_m2": 0.71, "asymmetry": 0.0, "Vzz_axis": "along c (towards a neighbouring O)", "isotope": "23Na", "quadrupole_coupling_size_MHz": 1.78, "highest_NQR_line_MHz": 0.889}, "Nd": {"Vzz_1e21_V_per_m2": null}, "Nb": {"Vzz_1e21_V_per_m2": 9.55, "asymmetry": 0.0, "isotope": "93Nb", "quadrupole_coupling_size_MHz": 73.9, "highest_NQR_line_MHz": 12.3}, "O1": {"Vzz_1e21_V_per_m2": 0.112, "asymmetry": 0.0, "isotope": "17O", "quadrupole_coupling_size_MHz": 0.069, "highest_NQR_line_MHz": 0.021}, "O2": {"Vzz_1e21_V_per_m2": 2.07, "asymmetry": 0.52, "isotope": "17O", "quadrupole_coupling_size_MHz": 1.28, "highest_NQR_line_MHz": 0.366}}}, "ground_state": {"method": "r²SCAN", "program": "our DFT code", "energy_above_hull_meV_per_atom": 0, "magnetic_order_without_4f_moments": "none"}, "notes_on_the_results": {"notes": ["In 10²¹ V/m², Vzz comes out as +2.06 (asymmetry 0.00) at Nd. That isn't given as a value, since the 4f electrons are frozen as a round shell, which leaves out their own gradient."]}, "run_times": {"this_property": ["Our DFT code, r²SCAN single point with electric field gradients (18 atoms, 150 k-points): 17 s on 4 vCPUs (AMD EPYC)."]}}